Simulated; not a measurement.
{"formula": "Fe3Sb", "space_group": "Fm-3m", "property": "magnetocrystalline anisotropy and orbital moments", "method": {"name": "r²SCAN with spin–orbit coupling, by second variation with a local stand-in for r²SCAN's exchange–correlation kernel in the spins' response", "program": "dft", "known_error": "We haven't tested its orbital moments against measurements."}, "notes": ["Orbital moments are means over a site's atoms, within atomic spheres, in second variation, and positive where parallel to the atom's spin.", "The finest k-mesh has 729 points, with 43 empty bands and a smearing of 0.1 eV.", "An element's sites are numbered as they come in the structure.", "The remaining notes are on the crystal's structure and ground state.", "r²SCAN puts the magnetic metals Cr, Fe and Co too low in energy beside many of their compounds, so one that has been made can seem unstable, most of all where that element is among its competing phases.", "r²SCAN can give a metal moments that are too large, or that the real one lacks, and can choose the wrong order."], "caution": "The crystal's structure or ground state is in some doubt; see the notes after the results.", "structure": {"cell": {"a": 6.005}, "sites": [["Fe", "4a", 0, 0, 0], ["Fe", "8c", 0.25, 0.25, 0.25], ["Sb", "4b", 0.5, 0.5, 0.5]], "relaxed_in": "r²SCAN", "starting_structure": "a calculated one from the Open Quantum Materials Database"}, "values": {"anisotropy_constant_MJ_per_m3": null, "spin_magnetisation_T": 1.57, "orbital_moments_μB": {"spins along a": {"Fe1": 0.043, "Fe2": 0.064, "Sb": 0.004}}}, "ground_state": {"method": "r²SCAN", "program": "dft", "energy_above_hull_meV_per_atom": 150, "magnetic_order": "ferromagnetic"}, "notes_on_the_results": {"notes": ["Spin–orbit coupling is added to the collinear state by second variation. In r²SCAN the spin moments within atomic spheres are Fe1 2.91, Fe2 2.39 μB.", "The crystal and its order are cubic, so to second order in the coupling no direction is favoured. The fourth-order constant that is left isn't calculated. In a metal it is usually some hundredths of a MJ/m³, but can be much more where an atom has a large orbital moment.", "The remaining notes are on the crystal's structure and ground state.", "Another structure of this formula, one from the Materials Project in space group P6_3/mmc, lies 77 meV per atom below the crystal."]}, "run_times": {"this_property": ["r²SCAN single point with force-theorem magnetic anisotropy (4 atoms, 9×9×9 k-mesh, spin-polarised): 11 s on 4 vCPUs (AMD EPYC)."]}}